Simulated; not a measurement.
{"material": "amorphous La₆₃Al₁₉Hf₉Y₉ oxynitride with 32% N", "family": "amorphous high-κ oxides", "design": {"base": "La", "second": "Al", "second_percent": 19, "third": "Y", "third_percent": 9, "fourth": "Hf", "fourth_percent": 9, "nitrogen": 32}, "nominal_atomic_percent": {"Al": 8.15, "Hf": 3.86, "La": 27.02, "N": 18.28, "O": 38.84, "Y": 3.86}, "method": "The learned potential PET-MAD-S 1.6 cooled 6 melts of about 98 atoms (starting temperature 3900 to 4200 K) at 87 to 93 K/ps, with its pressure corrected to DFT's, to 45% of their starting temperature, and then to 300 K in a few ps. r²SCAN+rVV10 then relaxed each glass's atoms and volume at 0 K. Springs kept the hot anions from pairing. So fast a quench leaves more disorder than a real glass has, and the composition may really crystallise or unmix. VASP then calculated the cells in r²SCAN+rVV10 at one k-point, without spin. A learned potential proposes how the ions follow a strain or a field, and directions in which it slides are pinned. That can leave one cell's modulus a fifth too high. The moduli are Voigt's averages, an upper bound. Neighbours are counted within 1.32 times the cation's usual distance to its three nearest anions, and their means are over the cations. The mean bond length averages each kind of bond's median. The formation energy is from the elements' crystals and molecules, with no correction. The electrons' responses are plain r²SCAN's. The spectrum is of independent electrons on a finer mesh, with the empty bands raised by HSE06's shift. Tauc's line is fitted where α is 30,000 to 200,000 per cm, and no gap is given where it ends well below the cells' lowest transitions. The index is at 633 nm, from ε∞ in a finite field, with that spectrum's dispersion.", "check_against_measurements": {"summary": "Against measurements on dense films and bulk glasses of oxides and oxynitrides, this method's mean error, and its root-mean-square error in a change, were: density 1% low and 5% (45 cases); Young's modulus 18% low and 21% (29 cases); index 1% high and 3% (34 cases); dielectric constant κ 3% low and 37% (76 cases); Tauc gap 13% low and 23% (31 cases, and 1 with no value). Over amorphous materials of all sorts, they were 1% high and 2% for 50 bond lengths, and 1% high and 13% for 53 coordination numbers. No formation energy or thermal conductivity was compared.", "properties": {"density": {"bar": "met", "least_change_taken_as_resolved": "12%"}, "Young's modulus": {"bar": "missed, with an error in a change of 21% (23% among films), against a bar of 11% and 64% for predicting no change", "least_change_taken_as_resolved": "26%"}, "refractive index": {"bar": "missed, with an error in a change of 4.1% among films, against a bar of 3.5% and 19% for predicting no change", "least_change_taken_as_resolved": "7%"}, "dielectric constant κ": {"bar": "missed, with an error in a change of 37% (45% among films), against a bar of 15% and 90% for predicting no change", "least_change_taken_as_resolved": "57%"}, "Tauc gap": {"bar": "missed, with an error in a change of 23%, against a bar of 9% and 39% for predicting no change", "least_change_taken_as_resolved": "26%"}, "mean bond length": {"bar": "missed, with an error in a change of 2.7% among films, against a bar of 2% and 22% for predicting no change", "least_change_taken_as_resolved": "4%"}, "mean coordination number": {"bar": "missed, with an error in a change of 13% (15% among films), against a bar of 10% and 69% for predicting no change", "least_change_taken_as_resolved": "17%"}}}, "known_limit": "In the comparison with measurements, five of nine films with much La or Zr had a calculated κ of 1.6 to 1.8 times the measured one, though two of LaLuO₃ had a third too little. So a rise in κ that comes from adding either may not be real.", "density_g_per_cm3": {"mean": 6.04, "standard_error": 0.038, "cells": 6}, "youngs_modulus_gpa": {"mean": 83.087, "standard_error": 1.967, "cells": 6}, "refractive_index": {"mean": 2.235, "standard_error": 0.011, "cells": 4}, "static_dielectric_constant": {"mean": 23.707, "standard_error": 1.3, "cells": 4}, "tauc_gap_ev": {"mean": 3.308, "standard_error": 0.034, "cells": 4}, "mean_coordination": {"mean": 5.656, "standard_error": 0.041, "cells": 6}, "mean_bond_length_angstrom": {"mean": 2.361, "standard_error": 0.006, "cells": 6}, "formation_energy_ev_per_atom": {"mean": -2.888, "standard_error": 0.005, "cells": 6}, "neighbours": {"Al": {"N": {"number": 1.812, "median_distance_angstrom": 1.866}, "O": {"number": 2.208, "median_distance_angstrom": 1.791}}, "Hf": {"N": {"number": 2.652, "median_distance_angstrom": 2.074}, "O": {"number": 2.391, "median_distance_angstrom": 2.078}}, "La": {"N": {"number": 1.836, "median_distance_angstrom": 2.557}, "O": {"number": 4.403, "median_distance_angstrom": 2.481}}, "N": {"Al": {"number": 0.806, "median_distance_angstrom": 1.866}, "Hf": {"number": 0.565, "median_distance_angstrom": 2.074}, "La": {"number": 2.704, "median_distance_angstrom": 2.557}, "Y": {"number": 0.463, "median_distance_angstrom": 2.383}}, "O": {"Al": {"number": 0.463, "median_distance_angstrom": 1.791}, "Hf": {"number": 0.24, "median_distance_angstrom": 2.078}, "La": {"number": 3.057, "median_distance_angstrom": 2.481}, "Y": {"number": 0.349, "median_distance_angstrom": 2.294}}, "Y": {"N": {"number": 2.174, "median_distance_angstrom": 2.383}, "O": {"number": 3.478, "median_distance_angstrom": 2.294}}}, "spectrum": {"note": "Near and below the gap it includes the defect states that so fast a quench leaves.", "photon_energy_ev": [2.3, 2.8, 3.3, 3.8, 4.3, 4.8, 5.3, 5.8, 6.3], "epsilon_2": [0.0, 0.0, 0.014, 0.392, 1.245, 2.361, 3.214, 3.907, 4.287]}, "notes_on_the_results": {"remarks": ["HSE06's highest filled and lowest empty levels at Γ, which may be a defect's, lie 3.29, 3.16, 3.31, 3.29 eV apart in the cells. It puts the six levels on each side of the gap 0.82 eV further apart, on average, than r²SCAN does.", "Tauc's line is fitted to the cells' mean r²SCAN spectrum of independent electrons, raised by that much, where α is 30,000 to 200,000 cm⁻¹. α first reaches 10,000 cm⁻¹ at 3.60 eV and 100,000 cm⁻¹ at 4.30 eV.", "The cells' own indices are 2.218, 2.219, 2.266, 2.237, and those cells' mean density is 6.023 g/cm³."]}, "run_times": ["melt and quench on the learned potential PET-MAD-S 1.6, 6 runs (98 to 100 atoms): 4,532 to 5,282 s each on 4 vCPUs (Intel Xeon).", "r²SCAN+rVV10 relaxation in VASP, 6 runs (98 to 100 atoms): 816 to 1,922 s each on 16 vCPUs (AMD EPYC).", "r²SCAN response to a field in VASP, 4 runs (98 to 100 atoms): 2,264 to 3,148 s each on 16 vCPUs (AMD EPYC, Intel Xeon).", "r²SCAN+rVV10 force constants in VASP, 4 runs (98 to 100 atoms): 955 to 1,186 s each on 16 vCPUs (AMD EPYC, Intel Xeon).", "r²SCAN+rVV10 elastic constants in VASP, 6 runs (98 to 100 atoms): 1,388 to 4,573 s each on 16 vCPUs (AMD EPYC, Intel Xeon).", "HSE06 levels in VASP, 4 runs (98 to 100 atoms): 335 to 516 s each on 16 vCPUs (AMD EPYC, Intel Xeon).", "r²SCAN optical spectrum in VASP, 4 runs (98 to 100 atoms): 1,047 to 1,816 s each on 16 vCPUs (AMD EPYC, Intel Xeon)."]}